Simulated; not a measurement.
{"material": "amorphous SiO₂/largely crystalline HfO₂ with an oxide layer of 50% Tl and 50% Y", "family": "dipole layers between amorphous silica and largely crystalline hafnia", "design": {"dopant": "Y", "codopant": "Tl", "share": 50}, "added_cations_1e14_per_cm2": {"Tl": 3.63, "Y": 3.63}, "method": "Learned potentials made this structure. NEP89 quenched the two films, and PET-MAD relaxed them, and then, with every mass set to 25 u, melted the middle of the stack at 5000 K, held it at 3200 K for 4.5 ps, cooled it to 1400 K in 9 ps and then to 100 K, and relaxed it. r²SCAN at 500 eV (PAW, Γ point, dipole correction) then relaxed it for up to 12 steps, towards 0.12 eV/Å. Atoms tagged 0 stayed where the potentials put them, and those tagged 2 moved as one body. The undoped stacks' and crystalline oxides' values were calculated beforehand in the DFT code, with the same PAW files. A threshold shift is the vacuum step of a blank, which is the same stack with a layer of HfO₂, less this stack's.", "check_against_measurements": "This method missed its check: for six elements, differences between mean shifts were 0.32 V off, where 0.25 was allowed and predicting no change gives 0.44. That supports a large change's direction, and not its size. The other quantities are unchecked. No measured shift was compared for Tl. Measured with Y alone, in other stacks: −0.14 V for 0.1 nm of its oxide, and −0.22 V for 0.7 nm (Zheng et al., IEEE Transactions on Electron Devices, 2022).", "limits": "There is no silicon channel, gate metal or fixed charge, and the layer was put at the interface by hand. The potentials have no explicit long-range electrostatics. PET-MAD's energies favour large dipoles more than r²SCAN's do, so it probably exaggerates differences between layers. The slab's free faces can set its gap. The melt's height is fixed by an assumed volume for each oxide, which the added thickness mostly repeats.", "note": "This is one small glass. Its step scatters from glass to glass by 0.6 to 1.2 V, depending on the layer, so only the mean of many is a prediction. A state's shares are as the DFT code divides it among the atoms, and another division would give other shares.", "zero_of_the_shifts": "The blank only adds HfO₂ to HfO₂, which should shift nothing, yet its vacuum step lies 0.26 ± 0.05 V from that of the stack with no layer, for an unknown cause. So the zero of these shifts is unsure by about that much, and those from the blank were mostly more negative than the measured ones.", "threshold_shift_of_all_cells_V": {"mean": -0.823, "standard_error": 0.08, "cells": 124, "mean_from_the_stack_with_no_layer": -0.56}, "r2SCAN": {"vacuum_step_hafnia_less_silica_eV": -0.899, "slab_gap_eV": 4.095, "highest_filled_state_shares": {"O": 0.61, "Si": 0.01, "Hf": 0.03, "Tl": 0.33, "Y": 0.01}, "lowest_empty_state_shares": {"O": 0.37, "Si": 0.01, "Hf": 0.06, "Tl": 0.46, "Y": 0.1}, "threshold_shift_V": -0.962, "largest_force_left_eV_per_angstrom": 0.707, "dopants": {"Tl": {"effective_coordination_number": 3.99, "oxygen_bond_angstrom": 2.673, "share_of_its_oxygens_on_Si": 0.56, "share_of_its_oxygens_on_Hf": 0.56}, "Y": {"effective_coordination_number": 4.97, "oxygen_bond_angstrom": 2.256, "share_of_its_oxygens_on_Si": 0.2, "share_of_its_oxygens_on_Hf": 0.8}}, "Si_O_Si_bridges": 45, "oxygens_on_one_Si": 6, "O_O_bonds": 0}, "structure_from_the_learned_potentials": {"cell_angstrom": [10.5, 10.5, 29.0], "elements": "O O O O Si O Si O O O O O Si O O Si Si Si O Si Si O O O Si O Si O O Si O O O Si O O O O O Si Si O O Si O O O O O Si Si O O O O O O Si Si O Si O O O Si Si O O Si O O Si O Hf Hf O O O O O O O O O O O O Hf O O Hf Hf O O O Hf Hf O O Hf O Hf Hf O Hf Hf Hf Hf O O Hf O Hf O O O O O O O O O O Hf O O O O Hf Hf Hf Hf O O O O Hf O Hf O O Hf O O O Tl O Y O O Tl O Tl O Tl O Y Y Y O", "tags": "0100111100100001010001101111000100100000111011001000101111110001101011012121122222111221122212221112111211211122221211112111212221121222222121111111111111111111", "positions_angstrom": [[7.958, 3.794, 7.572], [5.995, 8.279, 9.93], [5.118, 6.359, 5.272], [9.864, 5.05, 6.021], [3.042, 9.367, 9.558], [0.791, 3.236, 9.781], [3.576, 4.608, 10.621], [5.414, 7.098, 12.22], [9.252, 0.925, 7.723], [0.346, 1.408, 5.59], [4.63, 3.732, 11.546], [6.62, 9.999, 7.586], [1.799, 3.466, 8.534], [5.679, 4.941, 7.36], [5.818, 0.955, 5.413], [0.605, 9.916, 10.854], [1.825, 1.175, 6.268], [4.884, 7.351, 10.723], [1.164, 7.209, 6.478], [4.845, 2.131, 5.963], [5.746, 4.946, 5.728], [6.431, 3.189, 9.578], [6.831, 2.43, 11.948], [1.703, 10.051, 6.273], [10.24, 3.352, 10.988], [4.434, 5.916, 10.117], [8.517, 5.817, 11.644], [7.186, 4.941, 11.319], [5.318, 7.782, 7.601], [0.31, 5.913, 7.052], [3.46, 8.271, 5.927], [2.368, 4.823, 11.658], [8.858, 8.914, 8.752], [5.643, 9.071, 8.535], [3.511, 8.245, 10.641], [2.117, 8.838, 8.352], [7.311, 4.863, 5.263], [4.976, 3.59, 5.211], [1.847, 2.175, 7.556], [2.095, 8.552, 6.753], [9.59, 7.618, 9.371], [10.03, 0.31, 10.085], [7.522, 0.684, 9.821], [9.296, 1.217, 6.094], [9.869, 4.858, 11.552], [3.223, 3.807, 9.241], [4.357, 10.012, 8.852], [9.771, 6.56, 8.078], [8.65, 6.839, 10.396], [6.4, 3.652, 8.044], [5.002, 7.804, 6.001], [8.697, 2.614, 5.517], [0.279, 8.325, 10.38], [8.28, 0.032, 5.544], [8.884, 2.813, 10.324], [2.192, 1.744, 13.6], [3.686, 5.984, 13.889], [8.842, 0.052, 9.022], [7.425, 2.206, 10.414], [5.998, 7.03, 14.752], [6.719, 10.214, 5.948], [3.318, 1.574, 5.69], [5.481, 2.404, 7.473], [10.254, 1.123, 14.556], [0.667, 1.264, 13.26], [8.514, 4.124, 6.075], [2.093, 10.367, 10.371], [6.064, 8.851, 5.324], [6.159, 3.94, 12.068], [8.411, 6.579, 13.03], [1.253, 4.799, 7.785], [5.258, 6.206, 13.595], [6.351, 2.363, 21.965], [9.187, 9.377, 19.662], [7.816, 2.361, 23.358], [10.37, 7.603, 20.062], [9.782, 4.08, 20.071], [1.098, 5.864, 21.968], [1.099, 9.368, 21.965], [1.101, 2.367, 21.975], [9.074, 9.377, 21.767], [3.862, 7.617, 23.724], [9.968, 1.843, 17.824], [8.0, 4.426, 16.114], [10.249, 9.552, 17.906], [6.668, 4.109, 23.787], [3.826, 9.378, 21.768], [1.247, 0.729, 18.386], [3.862, 3.76, 15.742], [3.861, 4.115, 23.734], [5.238, 7.612, 22.258], [7.821, 5.86, 23.356], [1.11, 4.194, 15.558], [1.424, 7.616, 23.777], [9.077, 2.364, 21.776], [5.232, 0.614, 22.257], [8.045, 7.495, 14.891], [7.061, 0.834, 16.423], [7.872, 0.303, 19.287], [10.482, 0.617, 22.26], [5.016, 6.122, 17.831], [6.436, 7.532, 18.351], [3.751, 9.349, 19.555], [6.674, 7.612, 23.783], [3.83, 5.944, 19.533], [6.233, 0.836, 18.212], [7.821, 9.365, 23.354], [9.83, 5.025, 16.21], [10.336, 0.634, 20.139], [5.103, 0.645, 20.105], [2.571, 5.864, 23.354], [6.348, 9.363, 21.968], [2.569, 2.365, 23.362], [9.108, 4.116, 23.731], [2.385, 9.481, 17.965], [1.417, 0.614, 23.786], [2.461, 5.405, 18.105], [7.883, 7.853, 19.704], [1.985, 1.544, 16.701], [9.878, 6.711, 15.315], [9.108, 0.613, 23.732], [7.254, 2.686, 18.704], [4.664, 4.133, 20.071], [9.005, 5.938, 19.647], [6.665, 0.614, 23.783], [5.343, 9.378, 18.164], [3.859, 0.617, 23.73], [1.42, 4.118, 23.789], [10.486, 7.617, 22.255], [9.012, 2.256, 19.512], [2.392, 3.552, 16.998], [10.485, 4.113, 22.263], [8.36, 9.362, 14.608], [9.075, 5.866, 21.771], [9.113, 7.618, 23.724], [3.828, 5.862, 21.771], [2.57, 9.368, 23.352], [3.826, 2.369, 21.776], [5.233, 4.11, 22.262], [10.124, 5.882, 17.964], [6.35, 5.86, 21.972], [3.774, 2.268, 19.723], [5.102, 7.57, 20.103], [7.313, 5.56, 18.759], [4.75, 2.264, 17.937], [6.395, 0.183, 14.013], [0.582, 10.292, 12.428], [9.15, 0.291, 16.156], [2.034, 2.773, 18.912], [5.911, 4.666, 13.503], [3.263, 0.213, 15.335], [2.606, 0.528, 19.903], [1.13, 6.874, 12.696], [0.139, 2.458, 12.259], [3.52, 7.129, 16.02], [2.639, 7.601, 19.724], [1.153, 7.576, 18.203], [6.262, 4.156, 17.389], [2.796, 3.884, 13.788], [7.618, 7.819, 16.838]]}, "structure_after_r2SCAN": {"cell_angstrom": [10.5, 10.5, 29.0], "elements": "O O O O Si O Si O O O O O Si O O Si Si Si O Si Si O O O Si O Si O O Si O O O Si O O O O O Si Si O O Si O O O O O Si Si O O O O O O Si Si O Si O O O Si Si O O Si O O Si O Hf Hf O O O O O O O O O O O O Hf O O Hf Hf O O O Hf Hf O O Hf O Hf Hf O Hf Hf Hf Hf O O Hf O Hf O O O O O O O O O O Hf O O O O Hf Hf Hf Hf O O O O Hf O Hf O O Hf O O O Tl O Y O O Tl O Tl O Tl O Y Y Y O", "tags": "0100111100100001010001101111000100100000111011001000101111110001101011012121122222111221122212221112111211211122221211112111212221121222222121111111111111111111", "positions_angstrom": [[7.958, 3.794, 7.572], [5.993, 8.266, 9.928], [5.118, 6.359, 5.272], [9.864, 5.05, 6.021], [3.053, 9.35, 9.562], [0.816, 3.178, 9.772], [3.606, 4.576, 10.655], [5.391, 7.031, 12.226], [9.252, 0.925, 7.723], [0.346, 1.408, 5.59], [4.706, 3.718, 11.542], [6.62, 9.999, 7.586], [1.799, 3.466, 8.534], [5.679, 4.941, 7.36], [5.818, 0.955, 5.413], [0.618, 9.876, 10.831], [1.825, 1.175, 6.268], [4.894, 7.322, 10.725], [1.164, 7.209, 6.478], [4.845, 2.131, 5.963], [5.746, 4.946, 5.728], [6.448, 3.151, 9.561], [6.886, 2.39, 11.917], [1.703, 10.051, 6.273], [10.257, 3.288, 10.964], [4.435, 5.892, 10.111], [8.57, 5.769, 11.531], [7.227, 4.911, 11.237], [5.318, 7.782, 7.601], [0.31, 5.913, 7.052], [3.46, 8.271, 5.927], [2.448, 4.766, 11.748], [8.858, 8.914, 8.752], [5.643, 9.071, 8.535], [3.523, 8.223, 10.634], [2.117, 8.838, 8.352], [7.311, 4.863, 5.263], [4.976, 3.59, 5.211], [1.847, 2.175, 7.556], [2.095, 8.552, 6.753], [9.596, 7.617, 9.354], [10.052, 0.286, 10.07], [7.526, 0.641, 9.804], [9.296, 1.217, 6.094], [9.907, 4.81, 11.457], [3.217, 3.803, 9.26], [4.357, 10.012, 8.852], [9.771, 6.56, 8.078], [8.623, 6.808, 10.306], [6.4, 3.652, 8.044], [5.002, 7.804, 6.001], [8.697, 2.614, 5.517], [0.281, 8.297, 10.36], [8.28, 0.032, 5.544], [8.911, 2.75, 10.273], [2.313, 1.673, 13.462], [3.94, 5.819, 14.121], [8.857, 0.04, 9.019], [7.446, 2.165, 10.384], [6.351, 6.984, 14.646], [6.719, 10.214, 5.948], [3.318, 1.574, 5.69], [5.481, 2.404, 7.473], [10.404, 1.061, 14.529], [0.787, 1.215, 13.2], [8.514, 4.124, 6.075], [2.103, 10.349, 10.365], [6.064, 8.851, 5.324], [6.244, 3.903, 12.03], [8.516, 6.581, 12.88], [1.253, 4.799, 7.785], [5.442, 6.14, 13.609], [7.28, 1.591, 22.085], [10.128, 8.626, 19.787], [8.744, 1.588, 23.478], [11.293, 6.833, 20.197], [10.727, 3.347, 20.165], [2.026, 5.091, 22.089], [2.027, 8.596, 22.085], [2.029, 1.594, 22.095], [10.002, 8.604, 21.888], [4.791, 6.845, 23.844], [10.85, 1.195, 18.048], [8.569, 3.514, 16.328], [11.156, 8.831, 18.029], [7.597, 3.337, 23.907], [4.754, 8.605, 21.889], [2.151, -0.032, 18.531], [4.077, 2.959, 15.651], [4.789, 3.343, 23.855], [6.167, 6.839, 22.379], [8.749, 5.088, 23.477], [1.472, 3.699, 15.72], [2.352, 6.844, 23.897], [10.005, 1.592, 21.896], [6.161, -0.159, 22.377], [8.505, 7.125, 14.835], [8.079, 0.165, 16.64], [8.799, -0.474, 19.47], [11.411, -0.156, 22.38], [5.817, 5.316, 18.013], [7.285, 6.687, 18.524], [4.663, 8.596, 19.702], [7.602, 6.839, 23.903], [4.632, 5.158, 19.657], [7.174, 0.017, 18.357], [8.749, 8.593, 23.474], [10.199, 4.538, 16.222], [11.281, -0.126, 20.263], [6.014, -0.131, 20.233], [3.499, 5.091, 23.474], [7.276, 8.59, 22.089], [3.498, 1.592, 23.483], [10.036, 3.343, 23.851], [3.293, 8.758, 18.129], [2.345, -0.159, 23.906], [3.177, 4.656, 18.276], [8.832, 7.114, 19.702], [2.472, 0.801, 16.68], [10.162, 5.936, 14.91], [10.036, -0.159, 23.852], [8.093, 1.886, 19.028], [5.557, 3.356, 20.133], [9.925, 5.191, 19.763], [7.594, -0.159, 23.903], [6.265, 8.573, 18.3], [4.787, -0.156, 23.851], [2.348, 3.345, 23.909], [11.414, 6.844, 22.376], [9.884, 1.507, 19.721], [2.765, 2.876, 17.066], [11.413, 3.341, 22.383], [9.317, 8.849, 14.933], [10.004, 5.094, 21.892], [10.041, 6.845, 23.845], [4.756, 5.089, 21.891], [3.498, 8.596, 23.473], [4.754, 1.596, 21.897], [6.161, 3.338, 22.382], [10.823, 5.362, 17.938], [7.278, 5.087, 22.092], [4.699, 1.487, 19.805], [5.983, 6.78, 20.241], [8.163, 4.771, 19.047], [5.684, 1.413, 18.025], [7.905, 0.287, 14.013], [0.593, 10.244, 12.402], [10.178, -0.136, 16.313], [2.971, 1.957, 18.933], [6.106, 4.61, 13.479], [4.125, 0.436, 15.005], [3.523, -0.216, 20.054], [1.226, 6.832, 12.786], [0.141, 2.397, 12.245], [4.571, 7.025, 16.314], [3.53, 6.86, 19.86], [2.054, 6.827, 18.335], [7.04, 3.331, 17.795], [2.973, 3.755, 13.873], [8.193, 6.65, 16.787]]}, "run_times": ["melt and quench of 2 cells with the learned potential PET-MAD, 64 runs (160 atoms): 2,143 to 5,660 s each on 4 vCPUs (AMD EPYC, Intel Xeon).", "r²SCAN relaxation, 124 runs (160 atoms): 97 to 1,588 s each on 16 vCPUs (AMD EPYC, Intel Xeon).", "HSE06 single point, 4 runs (160 atoms): 531 to 1,010 s each on 16 vCPUs (AMD EPYC, Intel Xeon)."]}